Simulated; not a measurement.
{"formula": "Na4Lu(CO3)3F", "space_group": "Cc", "property": "Bader charges", "method": {"name": "r²SCAN, with Bader's analysis of the density", "program": "our DFT code", "known_error": "In our tests on over 100 crystals, our DFT code's and VASP's mean charges of an element differed by 0.01 e in the median, and by about 0.3 e at most, in perchlorates, where our DFT code's match a calculation with all the electrons."}, "notes": ["Sites are numbered by element in the order of the structure's list, and are given only where an element's atoms differ by 0.05 e or more.", "A Bader charge is not an oxidation state: in a salt it's usually smaller, and in an alloy it also counts how the atoms share the space.", "Our own script averages the atoms' charges, and gives any maximum of the density on a bond between two like atoms of a non-metal or metalloid to those atoms.", "The remaining notes are on the crystal's structure and ground state.", "The gap in r²SCAN is typically 20 to 30% too narrow, by our tests."], "values": {"mean_charges_e": {"Na": 0.9, "Lu": 2.28, "C": 2.35, "O": -1.34, "F": -0.84}, "charges_of_unlike_sites_e": {"Lu1": 2.25, "Lu2": 2.31}, "mean_basin_volumes_Å3": {"Na": 8.4, "Lu": 11.7, "C": 3.2, "O": 15.7, "F": 16.9}}, "structure": {"cell": {"a": 7.961, "b": 15.865, "c": 13.767, "beta": 101.15}, "sites": [["Na", "4a", 0, 0.0002, 0], ["Na", "4a", 0.118, 0.3912, 0.8352], ["Na", "4a", 0.1237, 0.4016, 0.581], ["Na", "4a", 0.1285, 0.3788, 0.3386], ["Na", "4a", 0.13, 0.3869, 0.0824], ["Na", "4a", 0.2334, 0.1776, 0.3948], ["Na", "4a", 0.2483, 0.1624, 0.1563], ["Na", "4a", 0.2602, 0.1806, 0.9166], ["Lu", "4a", 0.2498, 0.2069, 0.6444], ["Lu", "4a", 0.4913, 0.4796, 0.2543], ["C", "4a", 0.3512, 0.0129, 0.6764], ["C", "4a", 0.36, 0.0036, 0.9211], ["C", "4a", 0.4242, 0.32, 0.765], ["C", "4a", 0.4404, 0.2994, 0.5303], ["C", "4a", 0.4385, 0.307, 0.0216], ["C", "4a", 0.4449, 0.3047, 0.2639], ["O", "4a", 0.0023, 0.2561, 0.0979], ["O", "4a", 0.0359, 0.1215, 0.2709], ["O", "4a", 0.036, 0.1482, 0.9989], ["O", "4a", 0.0687, 0.1427, 0.5217], ["O", "4a", 0.097, 0.1628, 0.7583], ["O", "4a", 0.1875, 0.0001, 0.1609], ["O", "4a", 0.1957, 0.0127, 0.8882], ["O", "4a", 0.2691, 0.3331, 0.7171], ["O", "4a", 0.2749, 0.2974, 0.5013], ["O", "4a", 0.2918, 0.3227, 0.9717], ["O", "4a", 0.3205, 0.3568, 0.2386], ["O", "4a", 0.4073, 0.0899, 0.6803], ["O", "4a", 0.424, 0.0698, 0.44], ["O", "4a", 0.4291, 0.2314, 0.2943], ["O", "4a", 0.4529, 0.07, 0.9347], ["O", "4a", 0.4538, 0.0488, 0.1866], ["O", "4a", 0.4611, 0.2463, 0.8005], ["O", "4a", 0.4701, 0.2403, 0.0772], ["F", "4a", 0.3146, 0.4997, 0.3507], ["F", "4a", 0.3254, 0.4973, 0.1133]], "relaxed_in": "r²SCAN", "starting_structure": "a calculated one from the Materials Project"}, "ground_state": {"method": "r²SCAN", "program": "our DFT code", "energy_above_hull_meV_per_atom": 0, "magnetic_order": "none"}, "run_times": {"this_property": ["Our DFT code, r²SCAN single point with Bader charges (72 atoms, 48 k-points): 89 s on 16 vCPUs (AMD EPYC)."]}}